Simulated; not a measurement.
{"formula": "Ag3GeF7", "space_group": "Cm", "property": "relaxed structure and formation energy", "method": {"name": "r²SCAN", "program": "dft", "known_error": "On oxides and halides in our tests, it missed measured formation enthalpies by 0.07 eV per atom and volumes by 1% on average. Its competing phases and elements may have used any of our builds. Put on one zero, their energies agreed within 0.13 meV per atom in nine of ten, but about one magnetic run in fifty ended in another state."}, "notes": ["A learned potential took the relaxation's first steps, and DFT finished it. No distortion of lower symmetry was looked for, except any that an order of spins or orbitals brings, so the crystal may be unstable against one.", "The hull is built from a list of measured and predicted phases of these elements, in the same method. Most of those were relaxed by a learned potential and then loosely by DFT, which in a few left the potential's cell as it was.", "In our tests the cohesive energies of 22 transition metals missed by 0.4 eV per atom on average, and a compound carries its elements' errors in proportion.", "A label such as Ag1 counts that element's sites, in the structure's order.", "The formation energy is relative to fcc Ag, diamond Ge and F₂ molecules.", "Our list of phases has no other structure of this formula, so none was compared.", "r²SCAN puts Cu's and Ag's filled d levels too high, so such a compound's gap is typically 1 to 2 eV too narrow, and can close."], "caution": "Some of these results are doubtful; see the notes after them.", "values": {"formation_energy_eV_per_atom": -1.865, "energy_above_hull_meV_per_atom": 26, "cohesive_energy_eV_per_atom": 3.56, "band_gap_eV": 1.23, "gap_is_direct": false, "least_direct_gap_eV": 1.56, "density_g_per_cm3": 5.73, "volume_Å3_per_atom": 13.94, "magnetic_order": "none", "dimensions_of_bonding": 3, "is_polar": true, "nearest_neighbours_Å": {"Ge–F": 1.78, "Ag–F": 2.19}, "neighbours": {"Ag1": "7 F (1 at 2.21 and 6 at 2.54 to 2.92 Å) and 2 Ag at 2.85 Å [2 more F at 3.33 Å]", "Ag2": "7 F at 2.19 to 2.70 Å and 1 Ag at 2.85 Å", "Ge": "6 F (2 at 1.78, 1 at 1.81 and 3 at 1.82 Å) [GeF₆ octahedron]", "F1": "3 Ag (2 at 2.19 and 1 at 2.21 Å)", "F2": "1 Ge at 1.82 Å and 3 Ag (2 at 2.51 and 1 at 2.82 Å)", "F3, F4 and F5": "1 Ge at 1.78 to 1.82 Å and 3 Ag at 2.44 to 2.92 Å"}, "shortest_distances_of_other_pairs_Å": {"Ag–Ge": 3.42}, "lowest_mixture_of_other_formulas": [{"formula": "Ag2GeF6", "space_group": "P2_1/c", "share_of_atoms": 0.818, "formation_energy_eV_per_atom": -2.054, "structure_is_from": "Alexandria"}, {"formula": "AgF", "space_group": "P6_3/mmc", "share_of_atoms": 0.182, "formation_energy_eV_per_atom": -1.159, "structure_is_from": "our own calculations"}], "energy_above_that_mixture_meV_per_atom": 26}, "structure": {"cell": {"a": 7.933, "b": 7.545, "c": 5.74, "beta": 116.8}, "sites": [["Ag", "2a", 0, 0, 0], ["Ag", "4b", 0.0199, 0.2334, 0.4023], ["Ge", "2a", 0.5078, 0, 0.9138], ["F", "2a", -0.0115, 0, 0.6073], ["F", "2a", 0.3855, 0, 0.1173], ["F", "2a", 0.6434, 0, 0.7306], ["F", "4b", 0.1632, 0.3291, 0.1262], ["F", "4b", 0.359, 0.1709, 0.7092]], "relaxed_in": "r²SCAN", "before_relaxation": {"source": "a calculated one from the Alexandria database", "space_group": "Cm", "cell": {"a": 8.664, "b": 7.492, "c": 5.956, "beta": 119.72}, "sites": [["Ag", "2a", 0, 0, 0], ["Ag", "4b", 0.049, 0.2289, 0.4273], ["Ge", "2a", 0.5419, 0, 0.9545], ["F", "2a", 0.0448, 0, 0.6561], ["F", "2a", 0.4362, 0, 0.1609], ["F", "2a", 0.6634, 0, 0.7718], ["F", "4b", 0.1931, 0.3245, 0.1701], ["F", "4b", 0.3945, 0.1744, 0.7481]]}}, "notes_on_the_results": {"notes": ["The crystal's relaxation moved far from the starting structure.", "Through its 7 F, each Ag shares edges with 6 Ag and 2 Ge, and corners with 2 Ag and 2 Ge. Through its 6 F, Ge shares edges with 6 Ag, and corners with 6 Ag.", "The AgF in the mixture lies 20 meV per atom below a measured form, which is in space group Fm-3m (COD 9008598).", "No lower state came from starting with parallel or opposed spins.", "The band gap is indirect, from the zone-boundary point k = (1, 0, −0.5) to Γ. The least direct gap lies at Γ. Here k is in the reciprocal axes of the conventional cell."]}, "run_times": {"relaxation_and_ground_state": ["The learned potential PET-MAD, first guess at the structure, which DFT may not use (11 atoms): 9 s on 4 vCPUs (Intel Xeon).", "r²SCAN single point, 3 runs (11 atoms): from 5 s (36 k-points, light settings) to 17 s (60 k-points, spin-polarised) on 4 vCPUs (AMD EPYC), summing to 30 s.", "r²SCAN relaxation, 2 runs (11 atoms, 60 k-points): 7 s (2 steps) and 20 s (10 steps) on 4 vCPUs (AMD EPYC).", "r²SCAN relaxation (11 atoms, 245 k-points, 2 steps): 8 s on 16 vCPUs (AMD EPYC).", "r²SCAN single point with band energies (11 atoms, 60 k-points, bands at 126 k-points): 8 s on 16 vCPUs (AMD EPYC).", "r²SCAN single point with band energies, 2 runs (11 atoms, 60 k-points): 13 s (bands at 20 k-points) and 18 s (bands at 15 k-points) on 4 vCPUs.", "Together these used 11 vCPU-minutes."]}}